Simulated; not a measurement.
{"formula": "Sr2GdOsO6", "space_group": "P2_1/c", "property": "effective masses", "method": {"name": "r²SCAN without spin–orbit coupling or phonons, as the bare bands' conductivity masses, averaged over each edge's carriers at 300 K", "program": "The DFT code and BoltzTraP2 26.3.1", "known_error": "We have no test on magnets, whose masses depend strongly on the functional."}, "notes": ["A carrier's mass is the harmonic mean over directions.", "The distance to the next band is the least at one k-point, among the states within 0.1 eV of the edge.", "The masses are averaged over magnetic domains.", "Spin–orbit coupling on its heavy atoms can change the masses markedly.", "The moments are held in their order, which a real crystal may have lost at 300 K. Another order, even of nearly the same energy, can halve or double a heavy mass.", "The remaining notes are on the crystal's structure and ground state.", "The magnetic orders were compared without spin–orbit coupling, which is strong on Os, and can change which is lowest.", "r²SCAN can choose the wrong magnetic order, or give one to a crystal that really has none."], "caution": "Some of these results are doubtful; see the notes after them.", "structure": {"cell": {"a": 5.806, "b": 5.879, "c": 10.048, "beta": 124.88}, "sites": [["Sr", "4e", 0.26, 0.0386, 0.7506], ["Gd", "2a", 0, 0, 0], ["Os", "2d", 0.5, 0, 0.5], ["O", "4e", 0.1893, 0.0226, 0.2687], ["O", "4e", 0.2709, 0.6952, 0.0408], ["O", "4e", 0.3523, 0.229, 0.0437]], "relaxed_in": "r²SCAN", "starting_structure": "a calculated one from the Open Quantum Materials Database"}, "values": {"electron_mass_mₑ": 0.84, "electron_masses_by_direction_mₑ": {"at 2° from the normal to the ab plane": 0.56, "along b": 1.1, "at 2° from a": 1.1}, "electron_density_of_states_mass_mₑ": 1.8, "effective_density_of_conduction_states_at_300_K_per_cm3": 6.1e+19, "distance_to_the_next_conduction_band_of_its_spin_eV": 0.41, "hole_mass_mₑ": 2.8, "hole_masses_by_direction_mₑ": {"at 7° from the normal to the ab plane": 1.9, "along b": 3.7, "at 7° from a": 3.9}, "hole_density_of_states_mass_mₑ": 3.7, "effective_density_of_valence_states_at_300_K_per_cm3": 1.8e+20, "distance_to_the_next_valence_band_of_its_spin_eV": 0.1}, "ground_state": {"method": "r²SCAN", "program": "dft", "energy_above_hull_meV_per_atom": 0, "magnetic_order": "antiferromagnetic"}, "notes_on_the_results": {"notes": ["The gap of these bands, 0.95 eV, is well under HSE06's, 2.15, so their edges may be other states than the real ones, or have other shapes.", "The magnetic cell is twice as large as the crystal's primitive cell. That folds the bands, so the next band can be the same one, brought from another wavevector.", "The remaining notes are on the crystal's structure and ground state.", "Without a U, the gap in r²SCAN of a compound with moments on an open d shell can be several times too narrow."]}, "run_times": {"this_property": ["r²SCAN single point with band energies, 7 runs (40 atoms, 80 k-points, spin-polarised): from 84 s to 5.6 min (both of those: bands at 265 k-points) on 16 vCPUs, summing to 24 min.", "BoltzTraP2, band interpolation and Boltzmann transport (40 atoms, 14 bands, 556 irreducible k-points): 6 s on 4 vCPUs (Intel Xeon).", "Together these used 6.4 vCPU-hours."]}}